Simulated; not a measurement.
{"material": "AlN with Y on 25% of the cation sites, with the dopants in quasi-random arrangement 2, stress-free", "wanted": "its permittivity, stiffness and piezoelectric constants", "series": ["AlN with 12 Y on cation sites, in a cell of 48 formula units, stress-free: the dopants' arrangement changes", "AlN with 12 X on cation sites, in a cell of 48 formula units, with the dopants in quasi-random arrangement 2, stress-free: the element X changes", "AlN with n Y on cation sites, in a cell of 48 formula units, with the dopants in quasi-random arrangement 2, stress-free: the number n changes"], "method": "Plane-wave PAW DFT in our DFT code, at 0 K, in a neutral periodic cell of 48 formula units, Al36Y12N48, with a smooth cutoff centred at 570 eV (510 in HSE06). Structures were searched with the learned potential PET-MAD, and relaxed on the forces of r²SCAN+rVV10. The cations are in one fixed quasi-random arrangement. The cell's a and c are relaxed, and it keeps its hexagonal shape. Values in r²SCAN, PBEsol, LDA and HSE06 are each relaxed again in that functional, on its own lattice. Gaps are between the last filled and the first empty level on four k-points that include Γ, after a search for lower electronic states. Optical permittivities and Born charges are by perturbation theory, on k-points that our DFT code refines. The ions' harmonic response, the stiffness and the Berry phases are by finite differences on the k-point (¼, ¼, ¼), and in HSE06 on those four points.", "definitions": "Permittivities are relative and at fixed strain, stiffnesses are at fixed field, and piezoelectric constants are the proper ones. All are those of one domain, with no part from moving walls, hopping defects or a change of phase. Axis 3 is c, from a cation to the anion that it bonds along c, and the tensors are averaged about it. d33f = e33/C33 and e31f = e31 − e33·C13/C33 are a clamped film's, kt² = e33²/(e33² + ε₀·ε33·C33), and the sound speed is the longitudinal one at open circuit. The effective polar frequency is that at which one vibration with all the Born charges' strength would give the ions' part of the permittivity. The shifts are means along axis 3, for a field or a strain along it, and linearity is tested only there. Coordinations are Hoppe's effective ones.", "known_errors": ["Mean errors of r²SCAN+rVV10 against measurements at room temperature, with marks that were set beforehand: undoped wurtzites' stiffness, 5% on 15 values (mark 10%); undoped wurtzites' piezoelectric constants, 17% on 6 values (mark 20%); undoped wurtzites' static permittivity, 8% on 5 values (mark 15%); AlScN's stiffness, 5% on 14 values (mark 10%) and 8% on 6 changes with doping (mark 50%); AlScN's piezoelectric constants e, 10% on 11 values (mark 20%) and 22% on 2 changes with doping (mark 50%); AlScN's piezoelectric constants d, 13% on 7 values (mark 30%); d33 in wurtzite alloys other than AlScN, 57% on 4 values (mark 30%), which misses; their gain in d33, 37% on 6 changes with doping (mark 50%); AlN alloys' coupling, 36% on 7 values (mark 30%) and 65% on 2 changes with doping (mark 50%), which misses; AlN alloys' sound speed, 6% on 5 values (mark 7%) and 20% on 3 changes with doping (mark 50%); AlN alloys' static permittivity, 19% on 8 values (mark 20%); wurtzites' optical permittivity, 12% on 11 values (mark 10%) and 37% on 5 changes with doping (mark 50%), which misses.", "For AlN and its alloys alone, the sizes were off by these amounts: static permittivity −35 to +15% (9 values); constants e −13 to +24% (14 values); constants d −22 to +28% (9 values); coupling −4 to +94% (7 values); stiffness −16 to +14% (19 values); optical permittivity −6 to −3% (3 values).", "Most alloys' measured values are films' or resonators', and laboratories differ by up to about half, so that error may not all be the method's. Strained films, GaN's piezoelectric constants and hosts other than AlN, GaN and ZnO weren't checked against measurements.", "Against denser k-meshes, in three alloys, the semilocal permittivities, stiffnesses and e33 moved by 0.2% at most, and the shears' e by under 2%.", "In 8 polar cells VASP, along our DFT code's patterns of shifts, differed on average by 12.6% in the ions' part of ε33, 1.2% in e33 and 0.3% in C33.", "In 12 nitride alloys, the standard deviation between two or three quasi-random arrangements was 0 to 8% in e33, 1 to 12% in d33f and 0 to 5% in ε33."], "phases": {"wurtzite": {"static_permittivity_33": {"r²SCAN+rVV10": 12.2, "r²SCAN": 12.24, "PBEsol": 13.0, "LDA": 12.71, "HSE06": 12.15}, "static_permittivity_11": {"r²SCAN+rVV10": 10.05, "r²SCAN": 10.09, "PBEsol": 10.57, "LDA": 10.36, "HSE06": 9.88}, "optical_permittivity_33": {"r²SCAN+rVV10": 5.05, "r²SCAN": 5.03, "PBEsol": 5.55, "LDA": 5.47, "HSE06": 4.86}, "optical_permittivity_11": {"r²SCAN+rVV10": 4.95, "r²SCAN": 4.92, "PBEsol": 5.4, "LDA": 5.34, "HSE06": 4.74}, "e33_C_per_m2": {"r²SCAN+rVV10": 1.97, "r²SCAN": 1.91, "PBEsol": 2.09, "LDA": 2.17, "HSE06": 2.0}, "e31_C_per_m2": {"r²SCAN+rVV10": -0.73, "r²SCAN": -0.7, "PBEsol": -0.76, "LDA": -0.79, "HSE06": -0.72}, "e15_C_per_m2": {"r²SCAN+rVV10": -0.37, "r²SCAN": -0.35, "PBEsol": -0.38, "LDA": -0.4, "HSE06": -0.35}, "d33_pm_per_V": {"r²SCAN+rVV10": 12.7, "r²SCAN": 12.2, "PBEsol": 15.4, "LDA": 15.4, "HSE06": 13.1}, "d31_pm_per_V": {"r²SCAN+rVV10": -5.2, "r²SCAN": -5.0, "PBEsol": -6.3, "LDA": -6.3, "HSE06": -5.3}, "d15_pm_per_V": {"r²SCAN+rVV10": -4.1, "r²SCAN": -3.9, "PBEsol": -4.5, "LDA": -4.6, "HSE06": -3.8}, "d33f_pm_per_V": {"r²SCAN+rVV10": 7.87, "r²SCAN": 7.61, "PBEsol": 9.13, "LDA": 9.05, "HSE06": 8.06}, "e31f_C_per_m2": {"r²SCAN+rVV10": -1.64, "r²SCAN": -1.57, "PBEsol": -1.8, "LDA": -1.88, "HSE06": -1.65}, "thickness_coupling_kt2_percent": {"r²SCAN+rVV10": 12.6, "r²SCAN": 11.8, "PBEsol": 14.2, "LDA": 14.8, "HSE06": 13.0}, "C33_GPa": {"r²SCAN+rVV10": 251, "r²SCAN": 251, "PBEsol": 229, "LDA": 239, "HSE06": 248}, "C11_GPa": {"r²SCAN+rVV10": 282, "r²SCAN": 281, "PBEsol": 267, "LDA": 279, "HSE06": 284}, "C12_GPa": {"r²SCAN+rVV10": 136, "r²SCAN": 133, "PBEsol": 132, "LDA": 140, "HSE06": 135}, "C13_GPa": {"r²SCAN+rVV10": 115, "r²SCAN": 114, "PBEsol": 114, "LDA": 120, "HSE06": 116}, "C44_GPa": {"r²SCAN+rVV10": 90, "r²SCAN": 90, "PBEsol": 84, "LDA": 87, "HSE06": 92}, "sound_speed_along_c_km_per_s": {"r²SCAN+rVV10": 8.56, "r²SCAN": 8.54, "PBEsol": 8.26, "LDA": 8.38, "HSE06": 8.53}, "gap_eV": {"r²SCAN+rVV10": 3.5, "r²SCAN": 3.53, "PBEsol": 2.92, "LDA": 3.09, "HSE06": 4.26}, "lattice_constants_A": {"r²SCAN+rVV10": [3.293, 5.101], "r²SCAN": [3.297, 5.113], "PBEsol": [3.297, 5.094], "LDA": [3.272, 5.051], "HSE06": [3.294, 5.095]}, "what_explains_them_in_r²SCAN+rVV10": {"c_over_a": 1.549, "mean_u": 0.3912, "least_and_most_buckling_of_a_column_A": [0.23, 0.69], "volume_per_cation_site_A3": 23.95, "density_g_per_cm3": 3.916, "by_element": {"Al": {"coordination": 3.9, "bond_A": 1.913, "bader_charge_e": 2.48, "born_charge_11_33_e": [2.6, 2.7], "shift_against_N_pm_per_MV_per_cm": 0.27, "shift_against_N_pm_per_percent_of_strain": 0.88}, "Y": {"coordination": 4.1, "bond_A": 2.224, "bader_charge_e": 1.97, "born_charge_11_33_e": [3.21, 3.38], "shift_against_N_pm_per_MV_per_cm": 0.46, "shift_against_N_pm_per_percent_of_strain": 2.38}, "N": {"coordination": 3.5, "bond_A": 1.945, "bader_charge_e": -2.36, "born_charge_11_33_e": [-2.75, -2.87]}}, "largest_shear_stress_that_the_held_shape_leaves_GPa": 2.1, "effective_polar_frequency_11_33_per_cm": [554, 488], "ions'_part_of_the_permittivity_33": {"linear": 7.15, "between fields of ±1 MV/cm": 7.13}, "with_the_ions_clamped": {"e33_C_per_m2": -0.49, "C33_GPa": 381}, "ions'_part_of_e33_C_per_m2": {"linear": 2.47, "between strains of ±0.5%": 2.47}}}}, "changes": {"from": "AlN with Y on 25% of the cation sites, stress-free", "the wurtzite phase's static permittivity along c": {"r²SCAN+rVV10": -0.29, "r²SCAN": -0.32, "PBEsol": -0.34, "LDA": -0.33, "HSE06": -0.34, "methods_agree_on_the_sign": "yes"}, "the wurtzite phase's e33, in C/m²": {"r²SCAN+rVV10": 0.05, "r²SCAN": 0.05, "PBEsol": 0.04, "LDA": 0.04, "HSE06": 0.06, "methods_agree_on_the_sign": "yes"}, "the wurtzite phase's d33 with its plane clamped, in pm/V": {"r²SCAN+rVV10": 0.57, "r²SCAN": 0.5, "PBEsol": 0.57, "LDA": 0.58, "HSE06": 0.57, "methods_agree_on_the_sign": "yes"}, "the wurtzite phase's thickness coupling kt², in %": {"r²SCAN+rVV10": 1.4, "r²SCAN": 1.1, "PBEsol": 1.2, "LDA": 1.3, "HSE06": 1.4, "methods_agree_on_the_sign": "yes"}, "the wurtzite phase's C33, in GPa": {"r²SCAN+rVV10": -12, "r²SCAN": -11, "PBEsol": -11, "LDA": -12, "HSE06": -12, "methods_agree_on_the_sign": "yes"}}, "r²SCAN+rVV10_structure_of_the_wurtzite_phase": {"cell_A": [[9.878, 0.0, 0.0], [0.0, 11.406, 0.0], [0.0, 0.0, 10.202]], "fractional_positions": {"Al": "0.0000 0.0040 0.9954; 0.1515 0.2509 0.0003; 0.0108 0.1689 0.2493; 0.1594 0.4185 0.2626; 0.9948 0.9985 0.5063; 0.1602 0.2575 0.5019; 0.0098 0.1674 0.7498; 0.1492 0.4123 0.7422; 0.1556 0.7607 0.9979; 0.0056 0.6595 0.2583; 0.1630 0.9161 0.2564; 0.9932 0.5019 0.5003; 0.1539 0.7470 0.5009; 0.0113 0.6763 0.7472; 0.1566 0.9188 0.7508; 0.3311 0.1763 0.2577; 0.4899 0.2629 0.5103; 0.3139 0.1775 0.7530; 0.4924 0.4213 0.7405; 0.3121 0.6669 0.2582; 0.5048 0.9242 0.2663; 0.3154 0.5008 0.5127; 0.3201 0.6712 0.7475; 0.6743 0.9988 0.0085; 0.8373 0.2369 0.0045; 0.6655 0.1661 0.2615; 0.8413 0.4091 0.2571; 0.6822 0.0005 0.5026; 0.8490 0.2489 0.4945; 0.8391 0.4042 0.7455; 0.6762 0.4919 0.9971; 0.8485 0.7488 0.0000; 0.6953 0.6513 0.2586; 0.6785 0.4837 0.5035; 0.8506 0.7526 0.5025; 0.8487 0.9179 0.7531", "Y": "0.9714 0.5037 0.9980; 0.3224 0.0028 0.0058; 0.5094 0.2529 0.9877; 0.4950 0.4256 0.2544; 0.3195 0.0116 0.4885; 0.3080 0.5042 0.9798; 0.5126 0.7373 0.0079; 0.5031 0.7345 0.4770; 0.5014 0.9153 0.7404; 0.6805 0.1756 0.7318; 0.8455 0.9165 0.2379; 0.6899 0.6499 0.7359", "N": "0.0309 0.0156 0.1793; 0.1678 0.2579 0.1930; 0.0076 0.1613 0.4376; 0.1566 0.4180 0.4530; 0.0025 0.0059 0.6941; 0.1608 0.2532 0.6861; 0.9984 0.1632 0.9403; 0.1351 0.3973 0.9235; 0.0003 0.4955 0.2162; 0.1611 0.7556 0.1909; 0.0002 0.6632 0.4441; 0.1366 0.9032 0.4382; 0.9900 0.5082 0.6946; 0.1680 0.7568 0.6856; 0.0065 0.6851 0.9310; 0.1414 0.9130 0.9336; 0.3320 0.0012 0.2361; 0.5010 0.2372 0.2062; 0.3289 0.2011 0.4399; 0.4942 0.4288 0.4709; 0.3091 0.0146 0.7125; 0.4724 0.2584 0.6990; 0.3096 0.1842 0.9374; 0.5112 0.4426 0.9311; 0.3037 0.5118 0.1994; 0.5044 0.7426 0.2355; 0.3003 0.6551 0.4420; 0.5201 0.9285 0.4540; 0.3159 0.5021 0.7041; 0.4901 0.7259 0.7000; 0.3106 0.6910 0.9314; 0.5196 0.9215 0.9568; 0.6529 0.0087 0.1981; 0.8380 0.2448 0.1982; 0.6707 0.1730 0.4582; 0.8379 0.4083 0.4415; 0.6961 0.9905 0.6847; 0.8720 0.2569 0.6763; 0.6918 0.1485 0.9483; 0.8066 0.3864 0.9301; 0.6933 0.4970 0.1862; 0.8467 0.7274 0.1880; 0.7044 0.6455 0.4501; 0.8376 0.9160 0.4526; 0.6717 0.4611 0.6837; 0.8647 0.7644 0.6861; 0.7092 0.6480 0.9512; 0.8367 0.9138 0.9577"}}, "run_times": ["one phase's search with PET-MAD, and its r²SCAN+rVV10 relaxations in our DFT code, 2 runs (96 atoms): 129 to 233 s each on 8 vCPUs (AMD EPYC, Intel Xeon).", "r²SCAN+rVV10 relaxations and responses to fields and strains, for 1 phase, in our DFT code (96 atoms): 865 s on 16 vCPUs (Intel Xeon).", "the phases relaxed again in r²SCAN, in our DFT code, with steps from PET-MAD (96 atoms): 36 s on 8 vCPUs (AMD EPYC).", "r²SCAN relaxations and responses to fields and strains, for 1 phase, in our DFT code (96 atoms): 707 s on 16 vCPUs (Intel Xeon).", "the phases relaxed again in PBEsol, in our DFT code, with steps from PET-MAD (96 atoms): 45 s on 8 vCPUs (AMD EPYC).", "PBEsol relaxations and responses to fields and strains, for 1 phase, in our DFT code (96 atoms): 487 s on 16 vCPUs (Intel Xeon).", "the phases relaxed again in LDA, in our DFT code, with steps from PET-MAD (96 atoms): 62 s on 8 vCPUs (AMD EPYC 9755).", "LDA relaxations and responses to fields and strains, for 1 phase, in our DFT code (96 atoms): 474 s on 16 vCPUs (Intel Xeon).", "HSE06 relaxations and responses to fields and strains, for 1 phase, in our DFT code (96 atoms): 3,806 s on 16 vCPUs (AMD EPYC)."]}